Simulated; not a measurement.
{"formula": "Y3Ag5Zn6", "space_group": "Immm", "property": "orbital make-up of the electronic states", "method": {"name": "r²SCAN, with Löwdin's projections of the states", "program": "our DFT code", "known_error": "In our tests on 61 crystals, our DFT code and VASP agreed within 0.05 eV on a centre and 1 point on a share nine times in ten, but another choice of orbitals often changes a share by 10 to 60% of itself, and typically moves a centre by 0.1 eV, or by 0.3 for an early metal's d and 0.7 for a metal's p."}, "notes": ["Our DFT code projects the states on free atoms' orbitals, made orthogonal by Löwdin's method, and our own script averages over energy, so counts and shares are approximate.", "A shell's centre is the mean energy of the middle 80% of its filled states, over all its element's atoms, and its marks are the means around their 10% and 90% points. Its count includes its share of the bonds, so a formally empty shell has one too.", "In our tests against measurement (in arXiv:1505.05245 and arXiv:2007.11150), r²SCAN put the d states of Zn and Cd 1.6 to 3.2 eV too high.", "Energies are from the Fermi level, and states are counted down to −12 eV, or −17 for Y 4d and Zn 3d. A shell may have gaps between its marks, so its centre is a mean and needn't be a level. Weight in a distant band can pull a mark far out, and the centre too.", "Densities of states are of both spins, and are converged to about 5%, except beside narrow peaks and in dips. Those at the Fermi level are averaged over about 0.1 eV, so beside a steep edge they take in its tail.", "The d shell of Y is wide enough to take in part of the neighbours' states, so its weight in the filled states and at the Fermi level can be too high."], "caution": "Some of these results are doubtful; see the notes after them.", "values": {"filled_shells": {"Y 4d": {"electrons_per_atom": 2.4, "centre_eV": -2.14, "lower_mark_eV": -6.2, "upper_mark_eV": -0.3}, "Ag 4d": {"electrons_per_atom": 9.8, "centre_eV": -5.29, "lower_mark_eV": -6.4, "upper_mark_eV": -4.4}, "Zn 3d": {"electrons_per_atom": 10.0, "centre_eV": -7.54, "lower_mark_eV": -7.9, "upper_mark_eV": -6.9}}, "states_at_the_fermi_level_per_eV_per_atom": 0.45, "mean_states_per_eV_per_atom_in_ranges_from_the_fermi_level": {"−1.5 to 0 eV": 0.42, "−0.3 to 0 eV": 0.43, "0 to 0.3 eV": 0.54, "0 to 1.5 eV": 0.51}, "shares_at_the_fermi_level_percent": {"Y 4d": 48, "Ag 4d": 3, "Zn 3d": 1, "the rest": 48}, "states_at_the_fermi_level_per_eV_per_atom_of_its_element": {"Y 4d": 0.99, "Ag 4d": 0.042, "Zn 3d": 0.007}}, "structure": {"cell": {"a": 4.347, "b": 9.379, "c": 12.972}, "sites": [["Y", "2a", 0, 0, 0], ["Y", "4i", 0, 0, 0.3026], ["Ag", "2d", 0.5, 0, 0.5], ["Ag", "8l", 0, 0.3529, 0.3313], ["Zn", "4h", 0, 0.195, 0.5], ["Zn", "8l", 0, 0.2854, 0.1263]], "relaxed_in": "r²SCAN", "starting_structure": "a calculated one from the Alexandria database"}, "ground_state": {"method": "r²SCAN", "program": "our DFT code", "energy_above_hull_meV_per_atom": 60, "magnetic_order": "none"}, "notes_on_the_results": {"notes": ["Within 1.5 eV of the Fermi level the density of states, per eV and atom and averaged over about 0.1 eV, is highest (0.64) at +0.30 eV. Within 1.5 eV of the Fermi level it is lowest (0.30) at the lower end of that range.", "The rest of the states lies in shells that aren't named, such as most elements' outer s, or in no orbital, as between the atoms. At the Fermi level it is so large that the named shells are a poor description. Most metals' empty p shells aren't projected on, so their neighbours' counts and shares take in part of that weight."]}, "run_times": {"this_property": ["Our DFT code, r²SCAN single point with density of states (14 atoms, 9×9×9 k-mesh, 17×17×17 k-mesh for the density of states): 4.0 min on 16 vCPUs (Intel Xeon)."]}}